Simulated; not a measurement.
{"formula": "Cs3TeO3F3", "space_group": "R3", "property": "refractive index and optical absorption", "method": {"name": "r²SCAN by independent particles, moved to HSE06's gap, without excitons, local fields, phonons or spin–orbit coupling", "program": "dft", "known_error": "In our tests on 54 crystals with direct gaps over 1.2 eV, it missed the refractive index measured below the gap by 3% on average, while Abbe numbers were about a quarter too high, and absorption near the edge was often only half the measured."}, "notes": ["If p, d or f levels of Te form a band edge, spin–orbit coupling mixes them, which can brighten a weak or forbidden transition, though not one that parity forbids, and can shrink the spread between polarisations.", "The remaining notes are on the crystal's structure and ground state.", "The gap in r²SCAN is typically 20 to 30% too narrow, by our tests."], "values": {"refractive_index_at_long_wavelengths": 1.62, "electronic_permittivity": 2.63, "refractive_index_at_589_nm": 1.64, "refractive_index_at_589_nm_by_polarisation": {"across c": 1.64, "along c": 1.63}, "birefringence_at_long_wavelengths": 0.011, "birefringence_at_589_nm": 0.011, "abbe_number": 50, "onset_of_direct_absorption_at_1_per_μm_eV": 5.21, "onset_above_band_gap_eV": 0.43, "onset_of_direct_absorption_at_10_per_μm_eV": 5.91, "direct_absorption_at_589_nm_per_μm": 0, "efficiency_of_an_ideal_solar_cell_0.5_μm_thick_by_direct_absorption_percent": 0.0}, "structure": {"cell": {"a": 6.742, "c": 16.484}, "sites": [["Cs", "3a", 0, 0, 0], ["Cs", "3a", 0, 0, 0.2422], ["Cs", "3a", 0, 0, 0.4956], ["Te", "3a", 0, 0, 0.7565], ["O", "9b", 0.0519, 0.4991, 0.4717], ["F", "9b", 0.1851, 0.7668, 0.3383]], "relaxed_in": "r²SCAN", "starting_structure": "a guess, made by putting other elements into another crystal's structure, and relaxing or resizing it with learned potentials"}, "ground_state": {"method": "r²SCAN", "program": "dft", "energy_above_hull_meV_per_atom": 0, "magnetic_order": "none"}, "notes_on_the_results": {"notes": ["Every transition is moved up by 1.13 eV, which makes the least direct gap 4.78 eV, as in HSE06. That is also its band gap.", "The transition across r²SCAN's least direct gap, at Γ, is forbidden or nearly so: its Kane energy 2|p|²/m is under 0.01 eV. The first transition at that point whose mean Kane energy is 1 eV or more lies 0.95 eV higher.", "Direct absorption that is under 1 per μm, but can still matter in a thick piece, begins at the least direct gap of 4.78 eV.", "Some polarisation reaches 1 per μm at 5.08 eV, and at 5.36 eV all of them do, a spread of 0.28 eV. By axis, it is first reached at 5.08 eV across c and 5.36 eV along c.", "Up to 12 eV, the mean ε₂, smoothed by 0.1 eV, has peaks of 1.6 at 6.2 eV, 1.1 at 7.3 eV, 2.1 at 9.2 eV and 2.7 at 10.1 eV.", "The onsets share the error of HSE06's gap. In our tests on crystals other than halides to which it gave 4 to 6 eV, HSE06 missed 14 measured band gaps by 0.4 eV on average, nearly always too narrow, and 28 edges of absorption by as much, either way."]}, "run_times": {"this_property": ["HSE06 single point with band energies (10 atoms, 3×3×3 k-mesh, bands at 3 k-points): 18 s on 16 vCPUs (Intel Xeon).", "r²SCAN single point with independent-particle optics (10 atoms, 98 k-points, 83 bands, k·p interpolation between the k-points): 37 s on 4 vCPUs (Intel Xeon).", "r²SCAN single point with independent-particle optics (10 atoms, 98 k-points, 1 k-point for the optics, 22 empty bands): 16 s on 4 vCPUs (Intel Xeon).", "Together these used 8.3 vCPU-minutes."]}}